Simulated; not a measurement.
{"material": "amorphous Sn₃₇In₃₁Si₂₃Hf₉ oxide", "nominal_atomic_percent": {"Hf": 3.16, "In": 10.9, "O": 64.85, "Si": 8.08, "Sn": 13.01}, "how_its_cells_were_made": "The learned potential PET-MAD-S 1.6 cooled 6 melts of about 100 atoms (starting temperature 3300 to 4100 K) at 74 to 91 K/ps, with its pressure corrected to DFT's, to 45% of their starting temperature, and then to 300 K in a few ps. VASP, in r²SCAN+rVV10 without spin, then relaxed each glass's atoms and volume at 0 K. Springs kept the hot anions from pairing. So fast a quench leaves more disorder than a real glass has, and the composition may really crystallise or unmix.", "cell": "Number 3 of 6. One cell's values scatter about the glass's.", "atoms_in_the_cell": {"Hf": 3, "In": 10, "O": 63, "Si": 8, "Sn": 13}, "structure": {"method": "A learned potential's quench, last relaxed in r²SCAN+rVV10 by our DFT code.", "cubic_cell_side_angstrom": 10.792, "positions_angstrom": {"Hf": [[10.22, 8.08, 8.38], [5.79, 1.88, 2.51], [7.68, 7.08, 6.27]], "In": [[5.43, 3.97, 7.42], [1.53, 3.75, 8.56], [10.18, 6.18, 3.48], [10.02, 3.21, 0.63], [6.61, 7.36, 0.21], [8.93, 0.18, 10.69], [4.07, 2.39, 10.06], [8.01, 9.81, 2.74], [4.94, 9.38, 5.1], [6.6, 4.25, 0.45]], "O": [[9.02, 6.91, 1.92], [5.29, 10.67, 3.54], [0.66, 4.38, 10.49], [4.57, 0.64, 8.82], [1.94, 4.66, 4.32], [3.97, 5.98, 3.69], [9.92, 7.36, 10.2], [7.42, 0.37, 9.19], [4.95, 1.74, 5.87], [3.29, 10.24, 5.98], [0.17, 8.67, 1.56], [8.55, 9.12, 0.78], [7.06, 5.37, 7.36], [1.57, 0.52, 2.35], [1.29, 7.57, 8.16], [0.48, 2.43, 7.25], [5.0, 6.61, 9.91], [4.06, 8.61, 8.23], [5.77, 9.23, 10.6], [9.16, 6.42, 7.75], [5.16, 2.85, 0.9], [1.9, 0.1, 8.09], [2.54, 4.62, 1.71], [7.67, 5.78, 10.04], [2.3, 9.83, 0.25], [9.84, 1.67, 9.43], [8.65, 8.7, 7.03], [5.94, 5.9, 1.53], [9.02, 4.0, 8.66], [2.51, 2.23, 5.5], [2.86, 7.7, 5.64], [6.38, 7.87, 8.02], [6.89, 0.32, 1.57], [7.43, 1.97, 4.23], [5.95, 7.57, 5.13], [7.43, 5.57, 4.42], [9.86, 4.45, 5.06], [3.77, 8.42, 2.27], [1.45, 6.71, 2.9], [6.48, 8.3, 2.4], [6.95, 3.57, 2.48], [8.07, 2.72, 0.15], [0.05, 2.01, 4.02], [4.37, 4.22, 5.62], [6.06, 10.3, 6.72], [9.32, 7.56, 4.85], [9.75, 4.28, 2.43], [0.36, 9.53, 6.61], [7.69, 9.97, 4.75], [4.23, 2.7, 3.44], [4.35, 5.99, 7.46], [9.98, 1.24, 1.56], [9.23, 0.58, 6.45], [3.45, 2.87, 8.01], [1.52, 4.81, 6.78], [10.07, 10.32, 3.54], [3.09, 4.42, 9.9], [6.04, 3.37, 9.29], [2.04, 6.68, 0.11], [2.15, 1.74, 10.74], [7.18, 2.51, 7.06], [4.06, 0.62, 1.31], [10.14, 9.91, 9.2]], "Si": [[9.71, 7.92, 0.88], [2.54, 5.49, 3.05], [4.89, 7.18, 8.44], [2.44, 0.5, 0.93], [0.08, 0.84, 2.9], [3.99, 2.73, 4.99], [8.23, 5.37, 8.55], [2.11, 5.09, 0.2]], "Sn": [[9.57, 9.56, 5.42], [5.86, 9.92, 8.69], [3.05, 5.78, 5.9], [10.71, 0.58, 7.92], [8.36, 3.76, 3.84], [5.12, 9.77, 1.69], [7.87, 2.38, 8.94], [7.24, 0.91, 5.9], [2.29, 8.93, 7.17], [2.05, 8.19, 1.34], [0.73, 3.32, 5.42], [3.44, 1.06, 7.17], [5.94, 6.51, 3.38]]}}, "density": {"method": "The volume that VASP's r²SCAN+rVV10 gave after the learned potential's quench.", "known_error": "It was 4% from the measured density (root mean square) in 45 oxide glasses and dense films.", "g_per_cm3": 5.89}, "thermal_conductivity": {"method": "Calculated by the harmonic theory of Allen and Feldman, in r²SCAN+rVV10 without spin, by our plane-wave PAW DFT code. That relaxed the cell's atoms again at its volume, to 0.003 eV/Å, and found its force constants by perturbation theory, at 500 eV and Γ. They were interpolated to 4×4×4 wavevectors, with the long-ranged forces of the Born charges. A mode's diffusivity sums its couplings to the others by the heat flux, and we gave that sum's delta function a Gaussian's standard deviation of 1.2 meV, which is four spacings of the lower half of the modes. The modes have Bose–Einstein statistics, and the structure is frozen at every temperature. Anharmonicity, the long free paths of sound waves, any electrons' heat and a film's interfaces are left out.", "known_error": "It usually reads low, and it failed its check on films. For about 55 bulk oxide glasses at room temperature, it gave a median 0.8 of the measured value, and 0.65 to 1.1 for eight in ten. About a quarter of those were measured as diffusivities, which we multiplied by our own heat capacities. For 19 oxide and nitride films the median was 0.8 too, but that range was 0.5 to 1.6, and it predicted the changes between one laboratory's films no better than assuming none. In–Zn and In–Ga–Zn oxides read 0.45 to 0.75, and no oxide of Hf or Zr could be checked. Other temperatures are nearly unchecked, and the cold values can be much lower still, as Si₃N₄'s was at 100 K.", "at_300_k_w_per_m_k": 0.646, "along_x_y_and_z_at_300_k_w_per_m_k": [0.607, 0.684, 0.648], "by_temperature_w_per_m_k": {"100 K": 0.36, "150 K": 0.473, "200 K": 0.552, "250 K": 0.607, "300 K": 0.646, "400 K": 0.696, "500 K": 0.724, "600 K": 0.742}}, "dielectric_response": {"method": "Perturbation theory in r²SCAN+rVV10 by our DFT code, on a shifted 2×2×2 mesh, with the ions' part from the harmonic modes at Γ. One soft mode can dominate that part in a cell.", "known_error": "These weren't themselves checked against measurements. In 356 oxide cells both constants were a median 2% above those of a method in VASP, whose static constant erred by about 25% against measured oxides. That one was 1.6 to 1.8 times too high for five of nine films with much La or Zr, and only 0.4 to 0.6 of the four highest measured constants, those of Nb₂O₅, SrTa₂O₆, LaLuO₃ and a bismuth borate.", "electronic_dielectric_constant": 3.73, "static_dielectric_constant": 12.9, "mean_born_charges_e": {"Hf": 4.65, "In": 3.35, "O": -2.0, "Si": 3.3, "Sn": 4.0}}, "run_times": ["r²SCAN+rVV10 relaxation, perturbation theory with a field and Allen–Feldman sums in our DFT code (97 atoms): 547 s on 16 vCPUs (AMD EPYC)."]}